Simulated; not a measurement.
{"formula": "NbVIr2", "space_group": "P4/mmm", "property": "relaxed structure and formation energy", "method": {"name": "r²SCAN", "program": "dft", "known_error": "On magnetic metals in our tests, it missed measured formation enthalpies by 0.08 eV per atom and volumes by 2% on average. Its competing phases and elements may have used any of our builds. Put on one zero, their energies agreed within 0.13 meV per atom in nine of ten, but about one magnetic run in fifty ended in another state."}, "notes": ["A learned potential took the relaxation's first steps, and DFT finished it. No distortion of lower symmetry was looked for, except any that an order of spins or orbitals brings, so the crystal may be unstable against one.", "The values with spin–orbit coupling rest on a further run, with no atom moved and the spins started along c. All the others leave it out.", "The hull is built from a list of measured and predicted phases of these elements, in the same method. Most of those were relaxed by a learned potential and then loosely by DFT, which in a few left the potential's cell as it was.", "In our tests the cohesive energies of 22 transition metals missed by 0.4 eV per atom on average, and a compound carries its elements' errors in proportion.", "The states at the Fermi level are averaged over about 0.1 eV.", "The formation energy is relative to bcc Nb, bcc V and fcc Ir.", "Our list of phases has no other structure of this formula, so none was compared.", "r²SCAN can give a metal moments that are too large, or that the real one lacks, and can choose the wrong order."], "caution": "Some of these results are doubtful; see the notes after them.", "structure": {"cell": {"a": 2.827, "c": 7.396}, "sites": [["Nb", "1a", 0, 0, 0], ["V", "1b", 0, 0, 0.5], ["Ir", "2h", 0.5, 0.5, 0.2736]], "relaxed_in": "r²SCAN", "before_relaxation": {"source": "a calculated one from the Alexandria database", "space_group": "P4/mmm", "cell": {"a": 2.828, "c": 7.518}, "sites": [["Nb", "1a", 0, 0, 0], ["V", "1b", 0, 0, 0.5], ["Ir", "2h", 0.5, 0.5, 0.2712]]}}, "values": {"formation_energy_eV_per_atom": -0.606, "energy_above_hull_meV_per_atom": 8, "cohesive_energy_eV_per_atom": 6.94, "band_gap_eV": 0.0, "states_at_fermi_level_per_eV_per_atom": 0.52, "unenhanced_sommerfeld_coefficient_mJ_per_K2_per_mol_of_atoms": 1.23, "density_g_per_cm3": 14.84, "volume_Å3_per_atom": 14.78, "magnetic_order": "antiferromagnetic", "kind_of_order_is_decided_in_this_method": true, "net_moment_μB_per_formula_unit": 0.0, "formation_energy_with_spin_orbit_eV_per_atom": -0.603, "band_gap_with_spin_orbit_eV": 0.0, "states_at_fermi_level_with_spin_orbit_per_eV_per_atom": 0.52, "dimensions_of_bonding": 3, "is_polar": false, "nearest_neighbours_Å": {"V–Ir": 2.61, "Nb–Nb": 2.83}, "neighbours": {"Nb": "4 Nb at 2.83 Å and 8 Ir at 2.84 Å [cuboctahedron]", "V": "8 Ir at 2.61 Å and 4 V at 2.83 Å [cuboctahedron]", "Ir": "4 V at 2.61 Å, 4 Ir at 2.83 Å and 4 Nb at 2.84 Å [cuboctahedron]"}, "shortest_distances_of_other_pairs_Å": {"Nb–V": 3.7}, "lowest_mixture_of_other_formulas": [{"formula": "V3Ir", "space_group": "Pm-3n", "share_of_atoms": 0.333, "formation_energy_eV_per_atom": -0.563, "structure_is_from": "the Materials Project"}, {"formula": "NbIr3", "space_group": "P6_3/mmc", "share_of_atoms": 0.333, "formation_energy_eV_per_atom": -0.687, "structure_is_by_analogy": true}, {"formula": "NbIr", "space_group": "Cmcm", "share_of_atoms": 0.333, "formation_energy_eV_per_atom": -0.59}], "energy_above_that_mixture_meV_per_atom": 8}, "notes_on_the_results": {"notes": ["The NbIr₃ in the mixture lies 9 meV per atom below a measured form, which is in space group Pm-3m (COD 1538111).", "In its magnetic order, a distortion shifts atoms by up to 0.04 Å, which is averaged out in the structure that is given."]}, "run_times": {"relaxation_and_ground_state": ["The learned potential PET-OMat, first guess at the structure, which DFT may not use (4 atoms): 8 s on 4 vCPUs (AMD EPYC).", "r²SCAN single point, 11 runs: from 6 s (4 atoms, 726 k-points, light settings) to 26 s (8 atoms, 400 k-points, spin-polarised, light settings) on 4 vCPUs (AMD EPYC), summing to 2.5 min.", "r²SCAN single point, 6 runs (spin-polarised): from 13 s (16 atoms, 192 k-points, light settings) to 63 s (16 atoms, 864 k-points) on 16 vCPUs (AMD EPYC), summing to 2.5 min.", "r²SCAN relaxation (4 atoms, 845 k-points, spin-polarised, 6 steps): 20 s on 4 vCPUs (AMD EPYC).", "r²SCAN relaxation, 5 runs (spin-polarised): from 19 s (4 atoms, 3,456 k-points, 6 steps) to 1.7 min (16 atoms, 864 k-points, 5 steps) on 16 vCPUs, summing to 3.8 min.", "r²SCAN single point, 2 runs (8 atoms, spin-polarised, light settings): 56 s (384 k-points) and 63 s (400 k-points) on 4 vCPUs (AMD EPYC).", "r²SCAN single point with band energies (16 atoms, 864 k-points, bands at 197 k-points, spin-polarised): 94 s on 16 vCPUs (AMD EPYC).", "r²SCAN single point with density of states (16 atoms, 96 k-points, 768-point k-mesh for the density of states, spin-polarised): 30 s on 16 vCPUs (AMD EPYC).", "r²SCAN+SOC single point with density of states (16 atoms, 96 k-points, 768-point k-mesh for the density of states): 1.8 min on 16 vCPUs (AMD EPYC).", "Together these used 3.0 vCPU-hours."]}}